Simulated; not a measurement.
{"formula": "Y5Sn11", "space_group": "Immm", "property": "Mössbauer parameters", "of": {"nucleus": "119Sn"}, "method": {"name": "r²SCAN", "program": "dft", "known_error": "In our tests its isomer shifts missed 27 measured ones by 0.12 mm/s on average, and its splittings were typically a quarter off, and too large for tin(II)."}, "notes": ["The parameters are for atoms at rest. Velocities are for the γ ray of 23.87 keV. The splitting has the sign of eQVzz, for the excited level's tabulated quadrupole moment Q of −132 mb (Stone, IAEA, INDC(NDS)-0833, 2021). A site's number counts its element's sites in the structure's order.", "The isomer shift is against CaSnO₃ or SnO₂, from the density at the nucleus by a straight line that is fitted to the measured shifts of 27 sites. How well it ranks similar crystals hasn't been tested.", "Spin–orbit coupling is left out, which can move the gradients at and beside Sn. In our tests it moved some heavy elements' by next to nothing, and Bi's in Bi₂Se₃ by over half.", "Where the asymmetry is near 1, the signs and Vzz's axis say little."], "values": {"sites": {"Sn1": {"isomer_shift_mm_per_s": 2.48, "quadrupole_splitting_mm_per_s": -2.25, "Vzz_1e21_V_per_m2": 27.1, "asymmetry": 0.07, "Vzz_axis": "along c"}, "Sn2": {"isomer_shift_mm_per_s": 2.12, "quadrupole_splitting_mm_per_s": -1.54, "Vzz_1e21_V_per_m2": 16.6, "asymmetry": 0.88, "Vzz_axis": "along c"}, "Sn3": {"isomer_shift_mm_per_s": 2.19, "quadrupole_splitting_mm_per_s": 1.26, "Vzz_1e21_V_per_m2": -15.2, "asymmetry": 0.03, "Vzz_axis": "along c"}, "Sn4": {"isomer_shift_mm_per_s": 2.28, "quadrupole_splitting_mm_per_s": 0.77, "Vzz_1e21_V_per_m2": -9.33, "asymmetry": 0.03, "Vzz_axis": "along c"}, "Sn5": {"isomer_shift_mm_per_s": 2.18, "quadrupole_splitting_mm_per_s": -1.73, "Vzz_1e21_V_per_m2": 18.6, "asymmetry": 0.88, "Vzz_axis": "along c"}, "Sn6": {"isomer_shift_mm_per_s": 2.25, "quadrupole_splitting_mm_per_s": 0.77, "Vzz_1e21_V_per_m2": -9.15, "asymmetry": 0.23, "Vzz_axis": "along c"}}, "mean_isomer_shift_mm_per_s": 2.23}, "structure": {"cell": {"a": 4.359, "b": 4.421, "c": 43.426}, "sites": [["Y", "2a", 0, 0, 0], ["Y", "4i", 0, 0, 0.3843], ["Y", "4j", 0.5, 0, 0.3072], ["Sn", "2c", 0.5, 0.5, 0], ["Sn", "4i", 0, 0, 0.132], ["Sn", "4i", 0, 0, 0.2489], ["Sn", "4j", 0.5, 0, 0.0595], ["Sn", "4j", 0.5, 0, 0.1782], ["Sn", "4j", 0.5, 0, 0.4411]], "relaxed_in": "r²SCAN", "starting_structure": "a guess, made by putting other elements into another crystal's structure, and relaxing or resizing it with learned potentials"}, "ground_state": {"method": "r²SCAN", "program": "dft", "energy_above_hull_meV_per_atom": 10, "magnetic_order": "none"}, "notes_on_the_results": {"notes": ["By Löwdin's projections, Sn1's valence shell holds 1.49 s and 2.50 p electrons, of which the p orbital along the axis of Vzz holds 0.63 electrons, and the two across it 0.93 each on average; Sn2's valence shell holds 1.42 s and 2.85 p electrons, of which the p orbital along the axis of Vzz holds 0.82 electrons, and the two across it 1.02 each on average; Sn5's valence shell holds 1.43 s and 2.78 p electrons, of which the p orbital along the axis of Vzz holds 0.78 electrons, and the two across it 1.00 each on average. These counts move charge from anions to cations, so they compare only between sites with like neighbours, and to about 0.03 electron. In our tests such counts followed large changes of a gradient, but not always those of about 10%. In a few test crystals an s electron was worth about +3.6 mm/s of shift, and a p electron −0.4."]}, "run_times": {"this_property": ["r²SCAN single point with electric field gradients, 2 runs (16 atoms): 16 s (240 k-points) and 28 s (484 k-points) on 16 vCPUs (AMD EPYC).", "r²SCAN single point (16 atoms, 240 k-points): 29 s on 16 vCPUs (AMD EPYC).", "Together these used 19 vCPU-minutes."]}}